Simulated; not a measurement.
{"formula": "InGa7N8", "space_group": "Cm", "property": "surface energy and band edges", "of": {"face": "(0 0 1)", "terminations": ["InGaN2, with Ga2N2 at 0.98 Å beneath it as cut", "Ga2N, with N at 0.10 Å beneath it as cut"]}, "method": {"name": "r²SCAN on a slab, with HSE06 for the band edges that are marked so", "program": "dft", "known_error": "In our tests on ten faces, ionisation energies were on average 0.4 eV off in HSE06 and 0.8 in r²SCAN, and up to 1.1 and 1.7 too low (MgO), and seven faces' affinities 0.3 and 0.4 eV off on average, and up to 0.9 and 1.2; the surface energy is untested."}, "notes": ["The band edges are the crystal's own, and leave out the face's states in the gap, which either side may hold.", "The cut breaks 8.8 Ga–N (1.95 to 1.98 Å) and 2.9 In–N (2.10 Å) bonds per nm², for the two new faces together.", "The slab's two sides differ, so its energy and stress are their means, and any pair of numbers is in the order of the terminations.", "The slab is bare and stoichiometric. A learned potential (PET-OMat) chose its cut and starting positions, from which r²SCAN relaxed it, with its middle held. A reconstruction may have been missed.", "The remaining notes are on the crystal's structure and ground state.", "The gap in r²SCAN is typically 20 to 30% too narrow, by our tests."], "caution": "Some of these results are doubtful; see the notes after them.", "values": {"mean_surface_energy_J_per_m2": 1.72, "ionisation_energy_eV": [5.37, 6.03], "electron_affinity_eV": [3.49, 4.16], "ionisation_energy_hse06_eV": [5.72, 6.45], "electron_affinity_hse06_eV": [3.03, 3.76], "filled_surface_states_above_valence_top_eV": 0.16, "empty_surface_states_below_conduction_bottom_eV": 0.27, "mean_tensile_surface_stress_averaged_over_directions_N_per_m": -0.8, "outer_atoms_move_out_from_slab_middle_A": [{"In": -0.01, "N": {"least": -0.13, "greatest": 0.0}, "Ga": -0.35}, {"Ga": -0.32, "N": -0.12}]}, "structure": {"cell": {"a": 10.509, "b": 6.455, "c": 7.669, "beta": 133.15}, "sites": [["In", "2a", 0, 0, 0], ["Ga", "2a", 0.0865, 0, 0.6668], ["Ga", "2a", 0.501, 0, 0.0054], ["Ga", "2a", 0.578, 0, 0.6665], ["Ga", "4b", 0.2498, 0.2524, 0.5026], ["Ga", "4b", 0.3363, 0.2496, 0.1729], ["N", "2a", 0.2018, 0, 0.0009], ["N", "2a", 0.2747, 0, 0.6686], ["N", "2a", 0.69, 0, 0.0039], ["N", "2a", 0.7544, 0, 0.6489], ["N", "4b", 0.0246, 0.2636, 0.1807], ["N", "4b", 0.4376, 0.2522, 0.5038]], "relaxed_in": "r²SCAN", "starting_structure": "an ordered model of a disordered alloy, made by putting other elements into a structure from the Materials Project or the Crystallography Open Database and relaxing it with the learned potential PET-OMat", "slab": {"atoms": 48, "thickness_A": 16.8, "surface_cell": {"a": 6.17, "b": 6.17, "gamma": 116.9}}}, "ground_state": {"method": "r²SCAN", "program": "dft", "energy_above_hull_meV_per_atom": 30, "magnetic_order": "none"}, "notes_on_the_results": {"notes": ["The surface stress isn't converged with thickness: a thinner slab gives -0.5 N/m.", "Another cut of this face gives 1.77 J/m², as the mean of its two sides."]}, "run_times": {"this_property": ["The learned potential PET-OMat, first guess at the structure, which DFT may not use (16 atoms): 10 s on 4 vCPUs (AMD EPYC).", "The learned potential PET-OMat, screening and relaxations of candidate slabs, 4 runs (at most 128 atoms): from 66 s (1 face) to 8.4 min (14 faces) on 16 vCPUs, summing to 14 min.", "r²SCAN single point, 19 runs: from 14 s (64 atoms, 4 k-points, cell with vacuum) to 4.4 min (80 atoms, 81 k-points, cell with vacuum) on 16 vCPUs (AMD EPYC), summing to 21 min.", "r²SCAN single point, 8 runs: from 7 s (32 atoms, 4 k-points, cell with vacuum) to 19 s (32 atoms, 16 k-points, cell with vacuum) on 4 vCPUs (AMD EPYC), summing to 93 s.", "r²SCAN relaxation in a fixed cell, 9 runs (cell with vacuum): from 13 s (32 atoms, 9 k-points, 4 steps) to 3.4 min (80 atoms, 36 k-points, 5 steps) on 16 vCPUs (AMD EPYC), summing to 7.5 min.", "r²SCAN single point with band energies, 3 runs (cell with vacuum): from 23 s (48 atoms, 16 k-points, bands at 13 k-points) to 1.7 min (96 atoms, 8 k-points, bands at 17 k-points) on 16 vCPUs (AMD EPYC), summing to 2.6 min.", "r²SCAN single point with band energies, 2 runs (16 atoms, bands at 1 k-point): 5 s (32 k-points) and 6 s (45 k-points) on 4 vCPUs (AMD EPYC).", "HSE06 single point (16 atoms, 45 k-points): 17 s on 16 vCPUs (AMD EPYC).", "HSE06 single point, 4 runs (cell with vacuum): from 1.8 min (32 atoms, 4 k-points) to 60 min (48 atoms, 16 k-points) on 16 vCPUs (AMD EPYC), summing to 85 min.", "Together these used 35 vCPU-hours.", "These runs were for 6 cuts of its faces together."]}}